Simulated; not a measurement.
{"formula": "IrZnIn4", "space_group": "I4/mcm", "property": "plasma frequency and Fermi velocity", "method": {"name": "r²SCAN", "program": "The DFT code and BoltzTraP2 26.3.1", "known_error": "In our tests on 28 metals, its plasma frequencies missed the measured ones by 13% in the median and were mostly too high, most of all in the magnets Fe and FeSn, at 1.7 and 2.6 times the measured."}, "notes": ["BoltzTraP2 interpolated the bands from 1352 irreducible k-points. The sums over the Fermi surface are at 300 K, without spin–orbit coupling. The plasma frequency is Drude's, unscreened. All electrons are taken to have one mean free path λ, which isn't calculated. Correlations that make electrons heavier are left out."], "structure": {"cell": {"a": 6.905, "c": 10.47}, "sites": [["Ir", "4a", 0, 0, 0.25], ["Zn", "4c", 0, 0, 0], ["In", "16l", 0.1575, 0.6575, 0.1389]], "relaxed_in": "r²SCAN", "starting_structure": "a calculated one from the Alexandria database"}, "values": {"plasma_frequency_eV": 4.16, "rms_fermi_velocity_1e5_m_per_s": 5.79, "resistivity_times_mean_free_path_1e-16_ohm_m2": 17.5, "lowest_plasma_frequency_eV": 4.0, "highest_plasma_frequency_eV": 4.47, "resistivity_times_mean_free_path_along_best_axis_1e-16_ohm_m2": 15.0, "resistivity_times_mean_free_path_along_worst_axis_1e-16_ohm_m2": 19.0}, "ground_state": {"method": "r²SCAN", "program": "dft", "energy_above_hull_meV_per_atom": 19, "magnetic_order": "none"}, "notes_on_the_results": {"notes": ["The plasma frequency is 4.00 eV in the ab plane and 4.47 along c, with a root mean square of 4.16. On their own k-mesh, these sums have 0.41 states per eV and atom at the Fermi level.", "The resistivity times λ is 19.0 × 10⁻¹⁶ Ω m² in the ab plane and 15.0 along c, with a harmonic mean of 17.5."]}, "run_times": {"this_property": ["r²SCAN single point with band energies (12 atoms, 200 k-points, bands at 40 k-points): 22 s on 4 vCPUs (AMD EPYC).", "r²SCAN single point with band energies, 8 runs (12 atoms, 200 k-points): from 10 s (bands at 84 k-points) to 51 s (bands at 1,352 k-points) on 16 vCPUs (AMD EPYC), summing to 3.5 min.", "BoltzTraP2, band interpolation and Boltzmann transport, 5 runs (12 atoms, 5 bands): from 5 s (40 irreducible k-points) to 15 s (1,352 irreducible k-points) on 4 vCPUs (AMD EPYC), summing to 44 s.", "Together these used 61 vCPU-minutes."]}}